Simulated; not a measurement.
{"formula": "LaSc5Sb6", "space_group": "C2/m", "property": "electric field gradients and quadrupole couplings", "method": {"name": "r²SCAN+rVV10", "program": "dft", "known_error": "In our tests on 74 crystals, 83 quadrupole couplings of various elements lay typically 10% from the measured ones, and within 25% four times in five, though small ones can be far off."}, "notes": ["The gradients are for atoms at rest. Vzz is the tensor's principal value of largest size. A coupling is the size of eQVzz/h, for the isotope's tabulated quadrupole moment Q (Stone, IAEA, INDC(NDS)-0833, 2021). A site's number counts its element's sites in the structure's order.", "Spin–orbit coupling is left out, which can move the gradients at and beside Sb. In our tests it moved some heavy elements' by next to nothing, and Bi's in Bi₂Se₃ by over half."], "caution": "Some of these results are doubtful; see the notes after them.", "structure": {"cell": {"a": 7.322, "b": 12.689, "c": 7.338, "beta": 109.66}, "sites": [["La", "2a", 0, 0, 0], ["Sc", "2d", 0, 0.5, 0.5], ["Sc", "4g", 0, 0.3314, 0], ["Sc", "4h", 0, 0.1597, 0.5], ["Sb", "4i", 0.2654, 0, 0.7443], ["Sb", "8j", 0.2374, 0.3249, 0.7381]], "relaxed_in": "r²SCAN+rVV10", "starting_structure": "a calculated one from the Alexandria database"}, "values": {"sites": {"La": {"Vzz_1e21_V_per_m2": 0.51, "asymmetry": 0.76, "isotope": "139La", "quadrupole_coupling_size_MHz": 2.55, "highest_NQR_line_MHz": 0.513}, "Sc1": {"Vzz_1e21_V_per_m2": -1.85, "asymmetry": 0.22, "isotope": "45Sc", "quadrupole_coupling_size_MHz": 9.86, "highest_NQR_line_MHz": 2.1}, "Sc2": {"Vzz_1e21_V_per_m2": 0.24, "asymmetry": 0.5, "isotope": "45Sc", "quadrupole_coupling_size_MHz": 1.28, "highest_NQR_line_MHz": 0.268}, "Sc3": {"Vzz_1e21_V_per_m2": 1.09, "asymmetry": 0.08, "isotope": "45Sc", "quadrupole_coupling_size_MHz": 5.8, "highest_NQR_line_MHz": 1.24}, "Sb1": {"Vzz_1e21_V_per_m2": -5.5, "asymmetry": 0.02, "Vzz_axis": "along its bonds to La and Sc", "isotope": "121Sb", "quadrupole_coupling_size_MHz": 72.2, "highest_NQR_line_MHz": 21.7}, "Sb2": {"Vzz_1e21_V_per_m2": -5.5, "asymmetry": 0.21, "Vzz_axis": "along its bonds to La and Sc", "isotope": "121Sb", "quadrupole_coupling_size_MHz": 72.2, "highest_NQR_line_MHz": 21.5}}}, "ground_state": {"method": "r²SCAN+rVV10", "program": "dft", "energy_above_hull_meV_per_atom": 34, "magnetic_order": "none"}, "notes_on_the_results": {"notes": ["By Löwdin's projections, Sb1's p orbital along the axis of Vzz holds 1.34 electrons, and the two across it 1.35 each on average; Sb2's p orbital along the axis of Vzz holds 1.34 electrons, and the two across it 1.35 each on average. These counts move charge from anions to cations, so they compare only between sites with like neighbours, and to about 0.03 electron. In our tests an imbalance of under 0.2 electron followed the gradient poorly.", "At La, Sc1, Sc2 and Sc3, a coarser mesh of k-points may change the gradient by up to a quarter, or by 0.04 × 10²¹ V/m² where it is small."]}, "run_times": {"this_property": ["r²SCAN+rVV10 single point with electric field gradients, 2 runs (12 atoms): 28 s (288 k-points) and 34 s (576 k-points) on 16 vCPUs (Intel Xeon).", "r²SCAN+rVV10 single point (12 atoms, 288 k-points): 27 s on 16 vCPUs (Intel Xeon).", "Together these used 24 vCPU-minutes."]}}